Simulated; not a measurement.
{"formula": "Rb2NaHoF6", "space_group": "I4/m", "property": "point defect", "of": {"defect": "Rb vacancy"}, "method": {"name": "HSE06 supercell at one k-point, with the atoms held where r²SCAN left them after a search in PBEsol, and corrected for its size", "program": "VASP 6.6.1, with our DFT code for the band gap and the permittivities, and pydefect 0.10.1 for the correction", "known_error": "This sort of defect wasn't checked systematically, but donors' levels deeper than 0.1 eV were 0.3 eV from measured ones on average, and anion vacancies' 0.5 eV; it binds localised holes less deeply than our study in r²SCAN, by up to 2 eV in the widest gaps."}, "notes": ["Charges from +1 to −1 were calculated, in a supercell of 60 atoms whose images lie 10.8 Å apart. There, at one mean-value k-point, away from Γ, VASP relaxed eight defect structures with PBEsol, and then, with r²SCAN, the best at each charge that the defect held. A relaxation stops, often at its first step in the second functional, once it is predicted to gain under 4 meV more in the first or 8 meV in the second, and that gain is counted. One that runs out of steps may have up to 50 meV left. The size correction (after Kumagai and Oba) uses a static permittivity of 8.1 to 9.1 by axis.", "The remaining notes are on the crystal's structure and ground state.", "Ho is calculated as trivalent, with its 4f electrons held in the core, so their moment and levels are left out. Its PAW file is pslibrary's, regenerated with an added f projector that was set by agreement with VASP.", "The gap in r²SCAN is usually too narrow, but the 4f levels that are left out, above all Pr's and Tb's, can really lie inside a wide gap, and make the real one narrower still."], "caution": "Some of these results are doubtful; see the notes after them.", "structure": {"cell": {"a": 6.21, "c": 8.842}, "sites": [["Rb", "4d", 0, 0.5, 0.25], ["Na", "2a", 0, 0, 0], ["Ho", "2b", 0, 0, 0.5], ["F", "4e", 0, 0, 0.2569], ["F", "8h", 0.2311, 0.2824, 0]], "relaxed_in": "r²SCAN", "starting_structure": "a calculated one from the Materials Project"}, "values": {"host_band_gap_eV": 8.89, "stable_charges": [0, -1], "further_charges_may_be_stable": true, "transition_levels": [{"charges": "0/-1", "above_valence_band_eV": 0.97, "below_conduction_band_eV": 7.92}]}, "ground_state": {"method": "r²SCAN", "program": "our DFT code", "energy_above_hull_meV_per_atom": 0, "magnetic_order_without_4f_moments": "none"}, "notes_on_the_results": {"notes": ["VASP then ran HSE06 on two of the defect's structures and on the perfect cell, with the atoms held. Those are the states that were stable in r²SCAN or might become so, and the hybrid hasn't tested any other charge. The valence-band top is the perfect cell's highest level, moved by r²SCAN's step from its k-point to the true top, and the gap of 8.9 eV is HSE06's by our DFT code. The 4f electrons of Ho are held in the core, so any band edge, level or trapping that they would bring is left out.", "As the Fermi level rises through the gap, the defect's charge goes from 0 to −1. (0/−1) lies 0.97 eV above the valence-band top and 7.92 eV below the conduction-band bottom. No positive state was found to be stable in the gap (but no starting structure put a second hole into the first one's distortion).", "Counting from the valence-band top, the study from r²SCAN's energies, in the same gap, has (0/−1) at 2.50 eV. That study's energy at a charge of 0 isn't plain r²SCAN's, whose self-interaction tends to spread a carrier. The trapped hole's energy is taken from its orbital, as calculated in the same structure without that carrier.", "At a charge of −1, its 12 nearest F (at first 2.96 to 3.28 Å away) move about 0.15 Å outwards. At a charge of 0, with one unpaired electron and 97% of the atoms' spin on two F, its 12 nearest F (at first 2.96 to 3.28 Å away) move by up to 0.4 Å outwards.", "With self-interaction taken out, the study in r²SCAN traps a hole 2.50 eV from the valence-band top, at a charge of 0. Methods can differ by half an eV or more on such a carrier, even on one structure.", "HSE06 often makes so wide a gap too narrow, by a few tenths of an eV or, in the widest, by over 2 eV, so levels may lie further from one edge or both than is given, and one just inside the true gap may be missed."]}, "run_times": {"this_property": ["Our DFT code, r²SCAN single point (10 atoms, 4×4×4 k-mesh): 11 s on 4 vCPUs (Intel Xeon).", "Our DFT code, HSE06 single point with band energies (10 atoms, 3×3×3 k-mesh, bands at 3 k-points): 26 s on 16 vCPUs (Intel Xeon).", "Our DFT code, r²SCAN single point with band energies (10 atoms, 5×5×5 k-mesh, bands at 4 k-points): 11 s on 4 vCPUs (Intel Xeon).", "Our DFT code, r²SCAN DFPT Γ-point phonons, permittivity and Born charges with their ground state (10 atoms, 4×4×4 k-mesh): 1.8 min on 16 vCPUs (AMD EPYC).", "pydefect, finite-size charge corrections, 18 runs: 2 to 3 s each on 4 vCPUs, summing to 38 s.", "Its runs, timed or not, include those on the perfect crystal, and the semilocal search for the defect's structures."]}}